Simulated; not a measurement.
{"formula": "Cu9SbAs2S12", "space_group": "I-42m", "property": "plasma frequency and Fermi velocity", "method": {"name": "r²SCAN", "program": "The DFT code and BoltzTraP2 26.3.1", "known_error": "In our tests on 28 metals, its plasma frequencies missed the measured ones by 13% in the median and were mostly too high, most of all in the magnets Fe and FeSn, at 1.7 and 2.6 times the measured."}, "notes": ["BoltzTraP2 interpolated the bands from 858 irreducible k-points. The sums over the Fermi surface are at 300 K, without spin–orbit coupling. The plasma frequency is Drude's, unscreened. All electrons are taken to have one mean free path λ, which isn't calculated. Correlations that make electrons heavier are left out.", "The remaining notes are on the crystal's structure and ground state.", "r²SCAN puts Cu's and Ag's filled d levels too high, so such a compound's gap is typically 0.6 to 1.1 eV too narrow, and can close."], "caution": "Some of these results are doubtful; see the notes after them.", "structure": {"cell": {"a": 5.295, "c": 31.734}, "sites": [["Cu", "2a", 0, 0, 0], ["Cu", "4d", 0, 0.5, 0.25], ["Cu", "4e", 0, 0, 0.3316], ["Cu", "8h", 0, 0.5, 0.0864], ["Sb", "2b", 0, 0, 0.5], ["As", "4e", 0, 0, 0.1679], ["S", "8i", 0.2394, 0.2394, 0.0452], ["S", "8i", 0.2461, 0.2461, 0.2094], ["S", "8i", 0.2514, 0.2514, 0.3732]], "relaxed_in": "r²SCAN", "starting_structure": "a calculated one from the Materials Project"}, "values": {"plasma_frequency_eV": 0.53, "rms_fermi_velocity_1e5_m_per_s": 1.89, "resistivity_times_mean_free_path_1e-16_ohm_m2": 356, "lowest_plasma_frequency_eV": 0.46, "highest_plasma_frequency_eV": 0.56, "resistivity_times_mean_free_path_along_best_axis_1e-16_ohm_m2": 328, "resistivity_times_mean_free_path_along_worst_axis_1e-16_ohm_m2": 431}, "ground_state": {"method": "r²SCAN", "program": "dft", "energy_above_hull_meV_per_atom": 22, "magnetic_order": "none"}, "notes_on_the_results": {"notes": ["The plasma frequency is 0.56 eV in the ab plane and 0.46 along c, with a root mean square of 0.53.", "The resistivity times λ is 328 × 10⁻¹⁶ Ω m² in the ab plane and 431 along c, with a harmonic mean of 356.", "In this method it has few carriers, whose number rests on a slight overlap of the bands, so these figures are only rough."]}, "run_times": {"this_property": ["r²SCAN single point with band energies, 8 runs (24 atoms, 128 k-points): from 25 s (bands at 30 k-points) to 3.1 min (bands at 429 k-points) on 16 vCPUs (AMD EPYC), summing to 14 min.", "BoltzTraP2, band interpolation and Boltzmann transport, 4 runs (24 atoms, 7 bands): from 2 s (72 irreducible k-points) to 7 s (858 irreducible k-points) on 4 vCPUs (AMD EPYC), summing to 16 s.", "Together these used 3.8 vCPU-hours."]}}